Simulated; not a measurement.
{"formula": "YNiTe2", "space_group": "P2/m", "property": "plasma frequency and Fermi velocity", "method": {"name": "r²SCAN+rVV10", "program": "The DFT code and BoltzTraP2 26.3.1", "known_error": "In our tests on 28 metals, its plasma frequencies missed the measured ones by 13% in the median and were mostly too high, most of all in the magnets Fe and FeSn, at 1.7 and 2.6 times the measured."}, "notes": ["BoltzTraP2 interpolated the bands from 1001 irreducible k-points. The sums over the Fermi surface are at 300 K, without spin–orbit coupling. The plasma frequency is Drude's, unscreened. All electrons are taken to have one mean free path λ, which isn't calculated. Correlations that make electrons heavier are left out.", "These are the figures of the magnetic order that is given, and can change much with that order."], "caution": "The crystal's structure or ground state is in some doubt; see the notes after the results.", "structure": {"cell": {"a": 6.559, "b": 4.284, "c": 7.355, "beta": 89.8}, "sites": [["Y", "1a", 0, 0, 0], ["Y", "1f", 0, 0.5, 0.5], ["Ni", "2m", 0.3246, 0, 0.6686], ["Te", "2m", 0.2818, 0, 0.3299], ["Te", "2n", 0.2762, 0.5, 0.8374]], "relaxed_in": "r²SCAN+rVV10", "starting_structure": "a calculated one from the Alexandria database"}, "values": {"plasma_frequency_eV": 2.39, "rms_fermi_velocity_1e5_m_per_s": 3.74, "resistivity_times_mean_free_path_1e-16_ohm_m2": 35.3, "lowest_plasma_frequency_eV": 2.19, "highest_plasma_frequency_eV": 2.64, "resistivity_times_mean_free_path_along_best_axis_1e-16_ohm_m2": 30.5, "resistivity_times_mean_free_path_along_worst_axis_1e-16_ohm_m2": 39.7}, "ground_state": {"method": "r²SCAN+rVV10", "program": "dft", "energy_above_hull_meV_per_atom": 133, "magnetic_order": "antiferromagnetic", "kind_of_order_is_decided_in_this_method": false}, "notes_on_the_results": {"notes": ["The plasma frequency is 2.64 eV along b, 2.30 at 19° from [101] and 2.19 at 22° from the normal to the bc plane, with a root mean square of 2.39. On their own k-mesh, these sums have 0.40 states per eV and atom at the Fermi level.", "The resistivity times λ is 30.5 × 10⁻¹⁶ Ω m² along b, 37.0 at 2° from [101] and 39.7 at 5° from [10−1], with a harmonic mean of 35.3.", "The remaining notes are on the crystal's structure and ground state.", "The magnetic order is undecided, since the lowest states are too close to rank with confidence. DFT often gives a metal weak moments that the real one lacks, so this one's may not be real."]}, "run_times": {"this_property": ["r²SCAN+rVV10 single point with band energies, 9 runs (16 atoms, 243 k-points, spin-polarised): from 32 s (bands at 57 k-points) to 3.8 min (bands at 320 k-points) on 16 vCPUs, summing to 19 min.", "BoltzTraP2, band interpolation and Boltzmann transport, 4 runs (16 atoms, 18 bands): from 4 s (57 irreducible k-points) to 8 s (1,001 irreducible k-points) on 4 vCPUs (AMD EPYC), summing to 21 s.", "Together these used 5.0 vCPU-hours."]}}